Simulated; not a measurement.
{"material": "amorphous SiO₂/largely crystalline HfO₂ with an oxide layer of 75% Ra and 25% Y", "family": "dipole layers between amorphous silica and largely crystalline hafnia", "design": {"dopant": "Ra", "codopant": "Y", "share": 25}, "added_cations_1e14_per_cm2": {"Ra": 5.44, "Y": 1.81}, "method": "Learned potentials made this structure. NEP89 quenched the two films, and PET-MAD relaxed them, and then, with every mass set to 25 u, melted the middle of the stack at 5000 K, held it at 3200 K for 4.5 ps, cooled it to 1400 K in 9 ps and then to 100 K, and relaxed it. r²SCAN at 500 eV (PAW, Γ point, dipole correction) then relaxed it for up to 12 steps, towards 0.12 eV/Å. Atoms tagged 0 stayed where the potentials put them, and those tagged 2 moved as one body. The undoped stacks' and crystalline oxides' values were calculated beforehand in the DFT code, with the same PAW files. A threshold shift is the vacuum step of a blank, which is the same stack with a layer of HfO₂, less this stack's.", "check_against_measurements": "This method missed its check: for six elements, differences between mean shifts were 0.32 V off, where 0.25 was allowed and predicting no change gives 0.44. That supports a large change's direction, and not its size. The other quantities are unchecked. No measured shift was compared for Ra. Measured with Y alone, in other stacks: −0.14 V for 0.1 nm of its oxide, and −0.22 V for 0.7 nm (Zheng et al., IEEE Transactions on Electron Devices, 2022).", "limits": "There is no silicon channel, gate metal or fixed charge, and the layer was put at the interface by hand. The potentials have no explicit long-range electrostatics. PET-MAD's energies favour large dipoles more than r²SCAN's do, so it probably exaggerates differences between layers. The slab's free faces can set its gap. The melt's height is fixed by an assumed volume for each oxide, which the added thickness mostly repeats.", "note": "This is one small glass. Its step scatters from glass to glass by 0.6 to 1.2 V, depending on the layer, so only the mean of many is a prediction. A state's shares are as the DFT code divides it among the atoms, and another division would give other shares.", "zero_of_the_shifts": "The blank only adds HfO₂ to HfO₂, which should shift nothing, yet its vacuum step lies 0.26 ± 0.05 V from that of the stack with no layer, for an unknown cause. So the zero of these shifts is unsure by about that much, and those from the blank were mostly more negative than the measured ones.", "threshold_shift_of_all_cells_V": {"mean": -0.952, "standard_error": 0.089, "cells": 128, "mean_from_the_stack_with_no_layer": -0.687}, "r2SCAN": {"vacuum_step_hafnia_less_silica_eV": -0.14, "slab_gap_eV": 3.578, "highest_filled_state_shares": {"O": 0.94, "Si": 0.0, "Hf": 0.06, "Y": 0.0, "Ra": 0.01}, "lowest_empty_state_shares": {"O": 0.44, "Si": 0.01, "Hf": 0.54, "Y": 0.0, "Ra": 0.01}, "threshold_shift_V": -1.288, "largest_force_left_eV_per_angstrom": 0.087, "dopants": {"Ra": {"effective_coordination_number": 6.51, "oxygen_bond_angstrom": 2.839, "share_of_its_oxygens_on_Si": 0.52, "share_of_its_oxygens_on_Hf": 0.58}, "Y": {"effective_coordination_number": 4.7, "oxygen_bond_angstrom": 2.226, "share_of_its_oxygens_on_Si": 0.8, "share_of_its_oxygens_on_Hf": 0.3}}, "Si_O_Si_bridges": 41, "oxygens_on_one_Si": 14, "O_O_bonds": 0}, "structure_from_the_learned_potentials": {"cell_angstrom": [10.5, 10.5, 30.0], "elements": "O Si Si Si O O O Si O O O Si Si O Si O Si Si Si O Si O O Si O O O Si Si O O O O O Si O O Si O O Si O O O O Si O O Si O O O O Si O Si O O O Si Si O O Si O O O O O O O O O O O O O O O Hf O O O Hf O O O Hf O O Hf O Hf O O O O Hf O O O Hf O O Hf O O Hf Hf Hf O O O Hf O Hf O O O O O Hf Hf Hf Hf O O O Hf Hf O O Hf O O O Hf Hf Hf O Hf O O O O O O Y Ra O Ra Ra Ra O O O O Ra O Y Ra", "tags": "00111100000110111001000110100110001110100111110011010100111110001101111012212111111212121221211121122221122121122121221212122111122212221121222111111111111111111", "positions_angstrom": [[3.377, 3.662, 5.957], [4.443, 4.417, 6.94], [7.284, 6.668, 9.048], [10.258, 8.767, 13.104], [9.307, 5.431, 11.921], [0.628, 1.439, 10.053], [4.053, 10.207, 8.405], [3.452, 9.07, 7.402], [10.32, 10.194, 5.77], [0.429, 7.787, 7.053], [9.6, 4.135, 7.268], [2.556, 10.293, 12.283], [4.324, 0.179, 9.946], [0.727, 4.237, 5.313], [4.433, 4.825, 12.622], [4.245, 1.863, 10.026], [9.531, 8.607, 10.091], [1.226, 7.245, 8.402], [0.24, 4.218, 8.387], [4.589, 4.205, 11.077], [5.361, 7.169, 6.885], [0.87, 9.965, 8.225], [9.397, 2.346, 5.279], [7.924, 1.833, 14.605], [2.2, 3.452, 10.394], [4.699, 8.564, 6.498], [5.718, 0.052, 10.751], [9.644, 3.925, 5.681], [10.428, 0.563, 8.9], [9.367, 8.628, 11.712], [9.317, 10.163, 9.646], [4.219, 6.012, 6.818], [7.773, 5.666, 7.912], [6.551, 6.678, 5.893], [1.319, 2.335, 11.199], [5.406, 6.097, 12.998], [9.806, 4.103, 9.736], [0.819, 9.331, 6.725], [9.441, 9.443, 14.253], [2.749, 7.837, 8.24], [1.814, 3.294, 6.159], [8.246, 7.9, 9.431], [2.248, 1.387, 12.145], [0.084, 7.167, 13.474], [5.295, 3.671, 13.471], [0.145, 3.118, 13.823], [6.019, 4.172, 6.548], [0.948, 5.666, 8.498], [8.576, 4.564, 10.751], [7.382, 5.666, 10.32], [9.992, 1.498, 7.647], [4.535, 1.431, 15.086], [1.41, 1.772, 5.749], [3.735, 3.414, 9.909], [2.364, 9.515, 6.274], [7.235, 5.285, 6.403], [1.232, 9.431, 12.707], [0.337, 3.083, 12.206], [0.425, 7.87, 9.711], [9.574, 5.875, 13.437], [4.221, 10.352, 14.999], [4.112, 3.984, 8.465], [5.928, 7.349, 8.413], [10.37, 1.303, 6.065], [7.098, 1.149, 13.384], [10.297, 4.661, 14.227], [1.483, 3.366, 7.757], [2.98, 9.881, 15.894], [3.144, 9.92, 10.806], [8.144, 6.243, 14.152], [3.74, 10.049, 13.353], [8.346, 4.826, 5.286], [8.924, 1.023, 21.1], [3.382, 5.312, 22.903], [10.38, 0.061, 22.9], [10.216, 7.769, 19.75], [6.88, 7.839, 22.713], [2.482, 4.985, 16.369], [3.141, 2.52, 17.299], [3.625, 7.965, 20.628], [4.97, 6.43, 21.036], [0.727, 5.654, 18.657], [10.242, 0.253, 19.008], [10.381, 3.838, 24.289], [1.927, 8.99, 20.084], [8.63, 2.544, 24.66], [8.329, 6.282, 21.044], [1.631, 1.175, 23.183], [6.526, 4.864, 18.945], [5.13, 7.797, 24.668], [3.382, 3.836, 24.286], [6.377, 7.468, 18.597], [5.133, 1.174, 23.183], [3.7, 4.748, 18.97], [3.481, 7.357, 18.648], [7.395, 3.383, 14.971], [3.38, 2.585, 22.699], [6.941, 0.526, 20.335], [5.236, 1.1, 21.125], [1.635, 4.984, 24.72], [3.381, 0.058, 22.897], [8.631, 6.43, 23.2], [1.63, 2.544, 24.654], [5.179, 3.764, 21.032], [10.274, 9.742, 20.626], [8.631, 10.241, 24.717], [10.382, 5.314, 22.907], [6.863, 7.732, 20.517], [10.38, 9.094, 24.296], [1.362, 7.598, 18.532], [1.218, 0.929, 21.048], [5.131, 2.543, 24.655], [10.374, 2.589, 22.702], [6.535, 5.098, 14.504], [5.132, 4.983, 24.718], [10.436, 2.256, 20.086], [10.372, 7.841, 22.714], [8.628, 7.798, 24.675], [8.133, 9.219, 20.492], [6.88, 2.587, 22.7], [5.567, 5.576, 16.166], [8.63, 1.177, 23.186], [7.105, 4.062, 20.666], [5.133, 6.426, 23.196], [6.882, 3.836, 24.288], [6.362, 0.166, 18.507], [7.325, 2.411, 19.683], [1.843, 6.195, 21.084], [3.391, 4.423, 20.94], [3.381, 9.092, 24.292], [6.883, 5.312, 22.905], [1.632, 10.239, 24.714], [10.332, 5.8, 20.464], [5.13, 10.239, 24.715], [1.628, 7.798, 24.667], [8.633, 4.985, 24.721], [5.115, 5.991, 18.136], [1.959, 3.968, 18.012], [6.881, 9.092, 24.294], [1.818, 3.402, 20.22], [1.631, 6.427, 23.197], [6.882, 0.059, 22.9], [3.379, 7.837, 22.712], [5.238, 9.033, 20.607], [3.01, 4.866, 13.309], [1.377, 2.565, 14.669], [7.917, 1.04, 15.992], [3.298, 3.289, 15.119], [6.111, 2.435, 17.352], [0.849, 8.257, 16.856], [0.562, 0.462, 16.304], [7.545, 9.076, 16.751], [3.357, 0.775, 19.431], [0.379, 2.711, 18.178], [9.461, 2.081, 14.14], [5.506, 9.342, 15.083], [9.379, 4.02, 20.435], [6.55, 8.826, 12.66], [7.752, 3.287, 11.241], [6.109, 2.148, 11.807], [2.511, 7.216, 14.999]]}, "structure_after_r2SCAN": {"cell_angstrom": [10.5, 10.5, 30.0], "elements": "O Si Si Si O O O Si O O O Si Si O Si O Si Si Si O Si O O Si O O O Si Si O O O O O Si O O Si O O Si O O O O Si O O Si O O O O Si O Si O O O Si Si O O Si O O O O O O O O O O O O O O O Hf O O O Hf O O O Hf O O Hf O Hf O O O O Hf O O O Hf O O Hf O O Hf Hf Hf O O O Hf O Hf O O O O O Hf Hf Hf Hf O O O Hf Hf O O Hf O O O Hf Hf Hf O Hf O O O O O O Y Ra O Ra Ra Ra O O O O Ra O Y Ra", "tags": "00111100000110111001000110100110001110100111110011010100111110001101111012212111111212121221211121122221122121122121221212122111122212221121222111111111111111111", "positions_angstrom": [[3.377, 3.662, 5.957], [4.443, 4.417, 6.94], [7.29, 6.66, 9.05], [10.298, 8.491, 13.023], [9.147, 5.137, 12.058], [0.618, 1.418, 10.062], [4.053, 10.207, 8.405], [3.452, 9.07, 7.402], [10.32, 10.194, 5.77], [0.429, 7.787, 7.053], [9.6, 4.135, 7.268], [2.554, 10.084, 12.238], [4.338, 0.101, 9.956], [0.727, 4.237, 5.313], [4.563, 4.632, 12.568], [4.345, 1.793, 10.03], [9.527, 8.583, 10.056], [1.226, 7.245, 8.402], [0.24, 4.218, 8.387], [4.628, 4.253, 10.969], [5.361, 7.169, 6.885], [0.87, 9.965, 8.225], [9.397, 2.346, 5.279], [8.19, 1.42, 14.41], [2.283, 3.301, 10.388], [4.699, 8.564, 6.498], [5.721, -0.144, 10.719], [9.644, 3.925, 5.681], [10.428, 0.563, 8.9], [9.365, 8.471, 11.656], [9.318, 10.146, 9.631], [4.219, 6.012, 6.818], [7.773, 5.666, 7.912], [6.551, 6.678, 5.893], [1.391, 2.228, 11.226], [5.567, 5.84, 13.013], [9.834, 4.115, 9.74], [0.819, 9.331, 6.725], [9.472, 9.108, 14.194], [2.749, 7.837, 8.24], [1.814, 3.294, 6.159], [8.267, 7.894, 9.34], [2.228, 1.187, 12.169], [0.143, 6.895, 13.338], [5.413, 3.368, 13.246], [0.308, 2.948, 13.86], [6.019, 4.172, 6.548], [0.948, 5.666, 8.498], [8.538, 4.462, 10.722], [7.426, 5.666, 10.319], [9.992, 1.498, 7.647], [4.687, 1.102, 14.816], [1.41, 1.772, 5.749], [3.814, 3.345, 9.905], [2.364, 9.515, 6.274], [7.235, 5.285, 6.403], [1.241, 9.195, 12.619], [0.496, 3.06, 12.238], [0.437, 7.871, 9.693], [9.593, 5.647, 13.518], [4.31, 10.032, 14.877], [4.112, 3.984, 8.465], [5.928, 7.349, 8.413], [10.37, 1.303, 6.065], [7.429, 0.763, 13.135], [10.328, 4.445, 14.308], [1.483, 3.366, 7.757], [3.113, 9.61, 15.855], [3.11, 9.836, 10.724], [8.221, 6.04, 14.312], [3.726, 9.701, 13.267], [8.346, 4.826, 5.286], [8.814, 0.285, 20.871], [3.258, 4.588, 22.675], [10.257, -0.663, 22.672], [10.105, 7.077, 19.499], [6.757, 7.115, 22.485], [2.937, 4.723, 16.528], [3.232, 2.068, 17.084], [3.522, 7.327, 20.435], [4.89, 5.827, 20.847], [0.624, 4.978, 18.393], [10.11, -0.411, 18.737], [10.258, 3.114, 24.061], [1.791, 8.287, 19.879], [8.506, 1.82, 24.432], [8.186, 5.554, 20.79], [1.507, 0.451, 22.955], [6.308, 4.215, 18.78], [5.007, 7.073, 24.44], [3.258, 3.113, 24.058], [6.192, 6.767, 18.28], [5.009, 0.45, 22.955], [3.585, 4.13, 18.956], [3.379, 6.747, 18.465], [7.6, 2.961, 14.67], [3.256, 1.862, 22.471], [6.767, -0.149, 20.118], [5.057, 0.421, 20.897], [1.511, 4.26, 24.492], [3.257, -0.665, 22.669], [8.507, 5.706, 22.972], [1.507, 1.82, 24.426], [5.111, 3.181, 20.99], [10.153, 9.069, 20.36], [8.508, 9.517, 24.489], [10.258, 4.59, 22.679], [6.7, 7.008, 20.192], [10.256, 8.37, 24.067], [1.28, 6.922, 18.305], [1.094, 0.2, 20.807], [5.008, 1.819, 24.427], [10.25, 1.866, 22.474], [6.708, 4.678, 14.386], [5.008, 4.259, 24.49], [10.384, 1.538, 19.8], [10.248, 7.117, 22.486], [8.505, 7.074, 24.447], [7.966, 8.512, 20.117], [6.756, 1.863, 22.472], [5.596, 4.741, 15.962], [8.507, 0.453, 22.957], [6.993, 3.427, 20.453], [5.01, 5.702, 22.968], [6.759, 3.112, 24.06], [6.188, -0.41, 18.29], [7.209, 1.749, 19.544], [1.686, 5.424, 20.881], [3.269, 3.599, 20.821], [3.258, 8.368, 24.064], [6.76, 4.588, 22.677], [1.509, 9.516, 24.486], [10.207, 5.117, 20.204], [5.006, 9.515, 24.487], [1.505, 7.074, 24.439], [8.509, 4.261, 24.493], [4.845, 5.293, 17.862], [1.961, 3.363, 17.874], [6.758, 8.368, 24.066], [1.754, 2.619, 19.933], [1.508, 5.703, 22.969], [6.758, -0.665, 22.672], [3.255, 7.113, 22.484], [5.136, 8.378, 20.339], [3.168, 4.649, 13.31], [1.543, 2.496, 14.744], [8.136, 0.604, 15.772], [3.567, 3.024, 15.071], [6.312, 1.94, 17.122], [0.88, 7.724, 16.664], [0.53, 0.068, 16.097], [7.693, 8.576, 16.732], [3.376, -0.039, 18.852], [0.369, 2.082, 17.908], [9.743, 1.74, 14.026], [5.559, 8.997, 14.967], [9.33, 3.315, 20.144], [6.686, 8.556, 12.702], [7.709, 3.133, 10.978], [6.275, 1.836, 11.766], [2.697, 6.961, 14.88]]}, "run_times": ["melt and quench of 2 cells with the learned potential PET-MAD, 64 runs (161 atoms): 4,298 to 8,013 s each on 4 vCPUs (AMD EPYC).", "r²SCAN relaxation, 128 runs (161 atoms): 317 to 2,439 s each on 16 vCPUs (AMD EPYC, Intel Xeon).", "HSE06 single point, 4 runs (161 atoms): 705 to 939 s each on 16 vCPUs (AMD EPYC, Intel Xeon)."]}